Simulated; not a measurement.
{"formula": "CaAl2I8", "space_group": "C2/m", "property": "Bader charges", "method": {"name": "r²SCAN+rVV10, with Bader's analysis of the density", "program": "our DFT code", "known_error": "In our tests on over 100 crystals, our DFT code's and VASP's mean charges of an element differed by 0.01 e in the median, and by about 0.3 e at most, in perchlorates, where our DFT code's match a calculation with all the electrons."}, "notes": ["A Bader charge is not an oxidation state: in a salt it's usually smaller, and in an alloy it also counts how the atoms share the space.", "Our own script averages the atoms' charges, and gives any maximum of the density on a bond between two like atoms of a non-metal or metalloid to those atoms.", "The values leave out spin–orbit coupling.", "The remaining notes are on the crystal's structure and ground state.", "The crystal lies 10 meV per atom above another structure of this formula, one built by analogy with a form of CdAl₂Cl₈, in space group Pc.", "The gap of a halide in r²SCAN+rVV10 is typically 25 to 35% too narrow, by our tests.", "With spin–orbit coupling a gap in r²SCAN+rVV10 is usually too narrow, so it needn't be nearer the real one than the gap without."], "caution": "The crystal's structure or ground state is in some doubt; see the notes after the results.", "structure": {"cell": {"a": 14.985, "b": 8.747, "c": 7.03, "beta": 93.5}, "sites": [["Ca", "2a", 0, 0, 0], ["Al", "4i", 0.1771, 0, 0.6258], ["I", "4i", 0.1782, 0, 0.2616], ["I", "4i", 0.3364, 0, 0.7557], ["I", "8j", 0.0908, 0.2345, 0.741]], "relaxed_in": "r²SCAN+rVV10", "starting_structure": "a calculated one from the Open Quantum Materials Database"}, "values": {"mean_charges_e": {"Ca": 1.52, "Al": 2.19, "I": -0.74}, "mean_basin_volumes_Å3": {"Ca": 14.6, "Al": 6.8, "I": 53.2}}, "ground_state": {"method": "r²SCAN+rVV10", "program": "our DFT code", "energy_above_hull_meV_per_atom": 10, "magnetic_order": "none"}, "notes_on_the_results": {"notes": ["The remaining notes are on the crystal's structure and ground state.", "The crystal's relaxation moved far from the starting structure."]}, "run_times": {"this_property": ["Our DFT code, r²SCAN+rVV10 single point with Bader charges (11 atoms, 90 k-points): 23 s on 16 vCPUs (Intel Xeon)."]}}